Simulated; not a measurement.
{"formula": "CoGa2O4", "space_group": "Imma", "property": "relaxed structure and ground state", "method": {"name": "PBE+U (U = 3.32 eV on Co)", "program": "dft", "in_general": "The crystal is relaxed with density functional theory in a plane-wave PAW code, using PBE+U, with spin. That is PBE, a GGA functional, with Dudarev's U of 2.4 eV on V, 2.8 eV on Cr, 3.9 eV on Mn, 3.5 eV on Fe, 3.32 eV on Co, 6.2 eV on Ni, 4.38 eV on Mo and 6.2 eV on W. DFT starts from a learned potential's guess (PET-MAD or PET-OMat) where that lies near the starting structure, and from the starting structure too where the guess goes far. A few collinear magnetic orders are tried wherever a moment survives, and the relaxation keeps the starting symmetry unless such an order, or an order of the orbitals, lowers it. All this is at 0 K, for perfectly ordered crystals, without zero-point energy, spin–orbit coupling or long-range dispersion forces. Each U acts on the metal's d orbitals, made orthogonal to its neighbours' orbitals. The values are those that Wang et al. use (2021, Sci. Rep. 11, 15496), but we refitted V's, Cr's and Fe's to measured enthalpies, since theirs act on other orbitals and are too strong on these. With a U the d electrons can settle in several states. So where a magnetic ion's electrons have a choice of orbitals, or a magnet has little or no gap, the DFT code searches for the lowest state within the cell. Where its orbitals have less symmetry than the crystal, the atoms are free to follow.", "caveats": ["The reference energies of O₂, F₂, Cl₂ and each metal with a U, and most values of U, were fitted to measured formation enthalpies, which may have included this crystal's.", "The real crystal is a cubic spinel with somewhat over half its Co on octahedral sites, mixed with Ga, and the rest on tetrahedral ones. This is an ordered model with all of it on octahedral sites, in Imma, whose a and b axes lie at 45° to the cube's."]}, "caution": "Some of these results are doubtful; see the notes after them.", "structure": {"cell": {"a": 5.871, "b": 6.017, "c": 8.46}, "sites": [["Co", "4c", 0.25, 0.25, 0.25], ["Ga", "4a", 0, 0, 0], ["Ga", "4e", 0, 0.25, 0.6349], ["O", "8h", 0, 0.0054, 0.2354], ["O", "8i", 0.2349, 0.25, 0.9981]], "relaxed_in": "PBE+U (U = 3.32 eV on Co)", "starting_structure": "a calculated one from the Alexandria database", "before_relaxation": {"space_group": "Imma", "cell": {"a": 5.86, "b": 6.003, "c": 8.452}, "sites": [["Co", "4c", 0.25, 0.25, 0.25], ["Ga", "4a", 0, 0, 0], ["Ga", "4e", 0, 0.25, 0.6348], ["O", "8h", 0, 0.0065, 0.2361], ["O", "8i", 0.2352, 0.25, 0.9984]]}}, "values": {"volume_Å3_per_atom": 10.67, "density_g_per_cm3": 5.83, "formation_energy_eV_per_atom": -1.89, "band_gap_eV": 1.01, "least_direct_gap_eV": 1.01, "magnetic_order": "antiferromagnetic", "net_spin_moment_μB_per_formula_unit": 0.0, "largest_atomic_spin_moment_μB": 2.55}, "notes_on_the_results": {"notes": ["Relaxed CoGa₂O₄: space group Imma, 14 atoms in the primitive cell, 10.67 Å³ per atom, 5.83 g/cm³", "Neighbours: Co has 6 O (4 at 2.08 and 2 at 2.13 Å) [CoO₆ octahedron, angles 85 to 95°]. Ga1 has 6 O (2 at 1.99 and 4 at 2.04 Å) [GaO₆ octahedron, angles 85 to 95°]. Ga2 has 4 O (2 at 1.89 and 2 at 1.92 Å) [GaO₄ tetrahedron]. O1 has 2 Ga at 1.89 and 1.99 Å and 2 Co at 2.08 Å. O2 has 3 Ga (1 at 1.92 and 2 at 2.04 Å) and 1 Co at 2.13 Å. The shortest Co–Co distance is 2.94 Å, Co–Ga 2.98 Å and Ga–Ga 3.01 Å.", "Formation energy: −1.890 eV per atom, from Co's fitted energy, α-Ga (space group Cmce) and O₂'s fitted energy.", "Magnetism: antiferromagnetic, with no net moment. Spins are opposed in all of the Co–Co pairs at 2.94 Å. The spins form alternating (100) layers, 2.9 Å apart. The moments within atomic spheres, whose radii are about 0.4 of each atom's shortest bond and so grow with it, are Co ±2.55 μB.", "This is the lowest state found from nine collinear starts. On the structure relaxed from parallel spins, rougher runs with fewer k-points give the states these energies in meV per Co, by the share of Co–Co pairs that are opposed: this order (all at 2.94 Å, none at 5.19 Å and none at 6.02 Å), −11.9; all at 2.94 Å, half at 5.19 Å and all at 6.02 Å, −10.5; half at 2.94 Å, half at 5.19 Å and all at 6.02 Å, −9.8; half at 2.94 Å, half at 5.19 Å and none at 6.02 Å, −7.7; parallel, 0. With the full k-points, and relaxed only where that promised a gain, this state lies 11.9 meV per Co below parallel spins. Relaxing this order promised next to no gain, so its structure is the one to which the parallel start relaxed. The list leaves out further states, from −6.8 up.", "Occupations of the d shells' natural orbitals, out of 1 for each spin, with U = 3.32 eV on Co: Co, majority 1.00 × 2, 0.99 × 3 and minority 0.99 × 2, 0.15, 0.13, 0.04.", "These electrons may settle in several states, and this is the lowest that a search found in this cell.", "Band gap (PBE+U): 1.01 eV, direct. That is in the zone of the magnetic cell, which is twice as large as the crystal's primitive cell and folds its bands."]}, "run_times": {"this_calculation": ["The learned potential PET-OMat, first guess at the structure, which DFT may not use (14 atoms): 7 s on 4 vCPUs (AMD EPYC).", "PBE+U single point, 18 runs: from 3 s (14 atoms, 72 k-points, light settings) to 45 s (14 atoms, 288 k-points, spin-polarised) on 4 vCPUs, summing to 5.7 min.", "PBE+U single point, 3 runs (spin-polarised): from 17 s (14 atoms, 4×4×4 k-mesh) to 44 s (28 atoms, 144 k-points) on 16 vCPUs, summing to 92 s.", "PBE+U search for the lowest filling of the orbitals, 3 runs (spin-polarised, light settings): from 9 s (28 atoms, 8 k-points) to 77 s (14 atoms, 16 k-points) on 4 vCPUs (AMD EPYC), summing to 2.2 min.", "PBE+U relaxation (14 atoms, 4×4×4 k-mesh, spin-polarised, 6 steps): 49 s on 4 vCPUs (AMD EPYC).", "PBE+U relaxation, 2 runs (14 atoms, 5×5×5 k-mesh, spin-polarised): 17 s (2 steps) and 29 s (8 steps) on 16 vCPUs.", "PBE+U single point with band energies, 2 runs (28 atoms, 144 k-points, spin-polarised): 21 s (bands at 4 k-points) and 72 s (bands at 72 k-points) on 16 vCPUs.", "Together these used 97 vCPU-minutes."]}}